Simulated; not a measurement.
{"title": "A matched pair for the selective deposition of Ru: Ru(tmm)(CO)₃, with aniline as the inhibitor, on Ru(0001) and on TiO₂", "precursor": "Ru(tmm)(CO)₃ [tricarbonyl(trimethylenemethane)ruthenium]", "inhibitor": "aniline", "co-reactant": "H₂ [hydrogen]", "series": ["Selective deposition: each precursor, after aniline, on two surfaces. The first is bare Ru(0001), and the second is amorphous TiO₂ with 4.1 OH per nm²", "Selective deposition: Ru(tmm)(CO)₃ [tricarbonyl(trimethylenemethane)ruthenium], after each inhibitor, on two surfaces. The first is bare Ru(0001), and the second is amorphous TiO₂ with 4.1 OH per nm²", "Selective deposition: Ru(tmm)(CO)₃ [tricarbonyl(trimethylenemethane)ruthenium], after aniline, on two surfaces. The first is bare Ru(0001), and the second is each member in turn"], "method": "Plane-wave PAW DFT, on periodic slabs. Learned potentials quenched any glass and proposed the poses and paths, and r²SCAN+rVV10 refined the lowest, so it gives the structures, bond lengths and charges. The other functionals' energies are single points on those structures, with hybrids only where the slab has a gap. A lower pose or path may exist, and only a few sorts of first reaction were searched. On a layer those were up to three sorts at what is left of the surface, and one attack on the inhibitor.", "known_errors": "Such calculations failed our test of whether they predict a measured selectivity. A kinetic rule, which we fixed beforehand, turned their energies into a call of growth on one surface, on the other, or with no selectivity. It was right for 22 of 50 published cases (44%), where always saying “no selectivity” is right for 25. Of the 25 selective cases it got 6 and had 3 backwards, and it called 9 of the other 25 selective. Where all the functionals agreed it was right for 19 of 38. On 24 further cases it got 11, as does that same guess. This tests the slabs, the energies and that rule together, and says nothing of any one energy's accuracy. The simpler comparisons of rates that are given here weren't tested themselves, and neither they nor the methods' agreement should be read as a forecast of whether or where a film grows. Each surface is one small, ideal patch, which is taken to stay as it is. A rate is that of the most reactive site that was found, however scarce, so a face with few such sites can seem as reactive as one with many. Steps, grain boundaries, dirt, later reactions, the precursor's decomposition in the gas and the growth of nuclei are left out, so a ratio of first steps' rates isn't a film's selectivity. This method's transition states missed our check against measurements: r²SCAN+rVV10 put 18 of 19, mostly of small molecules on silicon and metals, lower against the gas than experiments do, and was off by 0.38 eV on average (76% of their mean size, or 3.7 decades in a rate at 250 °C), and rev-vdW-DF2 by 0.30 eV (59%). A second check judged r²SCAN+rVV10's mean errors by pass marks that we fixed beforehand. Its measurements are mostly of small molecules, and its desorptions mostly of weakly bound ones, near 200 K. The 55 free-energy barriers to desorption from metals were 22% off, mostly too high, which passes, but is no better than guessing one value for all (rev-vdW-DF2 was 30% off, mostly too low, and misses). Without Au and Ag r²SCAN+rVV10's error is 32%, which would miss. The 31 on bare oxides and graphite were 18% off, which passes (rev-vdW-DF2 was 29% off, and misses). The 20 prefactors of desorption were 1.5 decades off, mostly too high, which only just passes, but is no better than guessing one value for all. The 16 free-energy barriers to a first reaction on metals were 26% off, mostly too low, which misses (rev-vdW-DF2 was 26% off, mostly too low, and misses). The 14 free-energy barriers to a layer's decomposition on metals were 51% off, mostly too high, which misses, and is no better than guessing one value for all (rev-vdW-DF2 was 50% off, and misses). The worst was four times too high, in a perfect layer that left its fragments no free site, and 3 more layers gave no value. The 10 chances that a precursor reacts at a collision were 4.2 decades off, too high in 8, which misses, and is no better than guessing one value for all (rev-vdW-DF2 was 4.0 decades off, too high in 8, and misses). About half of those references are our estimates from the dose that saturates a face, whereas the calculation is for its best site. The 12 chances that H₂ or CH₄ reacts at a collision with a metal were 1.6 decades off, too high in 12, which passes (rev-vdW-DF2 was 1.0 decades off, too high in 10, and passes). The 43 full layers' densities were 27% off, which misses. On metals the outcome was right for 42 of 43 molecules that react on heating, and 18 of 27 that leave whole, which misses. Another 5 of its slowest cases hadn't ended. No rate was checked for a precursor of Mo, Ru or Hf, on a native oxide, or for any precursor on a layer.", "definitions": "Energies are electronic ones, in eV, with no zero-point term. A binding energy, a top and a reaction energy count from the surface and the molecule apart, and are negative where they lie lower. A reaction's top is its highest saddle, or what stands in for one, and its products may lie higher still. Its barrier is that top above the whole molecule's bound state, as it's given. No barrier was searched between that state and the gas or a path's start, so the desorption barrier is taken as the binding's size. A reaction's values are those of the site where its path was followed, and its product may lie lower at another. A table of the fastest reaction's rates takes each method's own fastest at each temperature. But on a layer each reaction's way in from the gas was followed too, and gives the top where it's the harder step. A layer's loss counts from the intact layer, with any co-reactant apart. It's that of one of the better-held molecules, so a weaker one may go sooner, and the last ones later. A method that has no value for it is given r²SCAN+rVV10's in the fates. Those and the uptakes are a freshly dosed layer's, before any co-reactant. A star marks what is bound to the surface, and ·H a molecule or ligand that has taken up a hydrogen.", "rates": {"about": "Rates are by transition-state theory, from each named method's energies on r²SCAN+rVV10's structures, with a value for each temperature. The spread is the range of the methods' logarithms. rev-vdW-DF2 and optB88-vdW are close kin, so their agreement shows little. Gases are ideal, with their translation, rigid rotation, symmetry number and spin. Calculated vibrations are r²SCAN+rVV10's harmonic ones, of the whole molecule and of the surface's light atoms that it engages. A small imaginary one counts as real, and any under 50 cm⁻¹ is raised to that. Estimated vibrations come from a rule of ours, which turns a gas's rigid motions into soft vibrations and is fitted to calculated ones, so their prefactors are only typical ones. On 919 calculated states, most of them outside that fit, it misses the free energy's thermal part by 12% on average (about 13-fold in a rate at 280 °C), and by far more with bulky ligands, so it's shifted to match a like calculated state where there is one. For a bulky precursor that is bonded or reacting on an insulator's layer, that shift instead comes from fits of ours to how tightly its structure is held, made on about 4,000 calculated states. With each face left out in turn, they miss those states' thermal part by 5% on average (about threefold in a rate at 250 °C). They're less sure in the most crowded states, and at a top that is no saddle. On a conductor's layer the same fits are used, and are less sure, since they were made on insulators. They're corrected there by half of their mean miss on the clean face, for that precursor or else for others. Every site is taken to cover 0.2 nm², to match the calculated one, to ignore its neighbours and to trap each molecule that strikes it while it's empty. Desorption follows from that by detailed balance. “At once” marks a constant over kT/h, about 10¹³ s⁻¹, where this theory fails and no spread is given. A reaction's rate is how fast an unreacted site is converted for good, if that were its only reaction. A product can fall back until its by-product leaves, or until a further step uses it up, which is assumed to take a second. Only the time that a site spends unreacted is counted, so a rate can exceed that step's. A layer's group that leaves as a molecule counts as lost only once it's in the gas. An H atom that splits off an arriving molecule on a metal is assumed not to return. The rate includes the wait for a molecule, so it can't exceed the collisions, and methods that all reach that limit may still differ on the barrier. Tunnelling, other conformers and a weakly bound molecule's free gliding are left out, so the spread isn't the whole error. These are single steps on an ideal face, and not rates of growth.", "celsius": [150, 250, 350], "pressures_Pa": {"precursor": 10, "inhibitor": 100, "co-reactant": 100}}, "surfaces": {"Ru(0001)": {"is": "bare Ru(0001)", "work_function_eV": {"r²SCAN+rVV10": 5.15}}, "TiO₂": {"is": "amorphous TiO₂ with 4.1 OH per nm²", "note": "This is one patch of 1.5 nm² of one glass, whose sites differ from each other and from other patches'. It has a hollow about 5 Å deep. In r²SCAN+rVV10 its three water molecules gain 1.35, 1.05 and 0.44 eV in turn, so the last is too weakly bound to stay even in moist air, and the second would probably desorb in a hot, dry reactor.", "slab's_band_edges_from_the_vacuum_eV": {"r²SCAN+rVV10": {"highest_filled": -7.81, "lowest_empty": -4.6}, "HSE06-D3(BJ)": {"highest_filled": -8.55, "lowest_empty": -4.15}}}}, "precursor_on_the_clean_surfaces": {"Ru(0001)": {"cell": "1.01 nm², 64 atoms before the gas, 3×3 k-points and 540 eV", "doubts": ["Some of these results are doubtful; see the notes after them."], "whole_molecule": {"held_by": "10 bonds between its C and the face's Ru, 3 bonds between its Ru and the face's Ru and 1 bond between its O and the face's Ru", "shortest_distances_Å": {"its C to the face's Ru": 2.0, "its Ru to the face's Ru": 2.66, "its O to the face's Ru": 2.19}, "its_most_stretched_bond": "Ru–C, by 61%", "bader_charge_of_the_bound_molecule_e": -1.39, "binding_energy_eV": {"r²SCAN+rVV10": -4.17, "rev-vdW-DF2": -3.54, "optB88-vdW": -3.2, "spread": "0.97 eV (23%)"}, "vibrations": "calculated", "desorption": {"log10_prefactor_per_second_at_250_C": 18.9, "log10_rate_constant_per_second": {"r²SCAN+rVV10": [-32.3, -22.5, -15.8], "rev-vdW-DF2": [-24.7, -16.3, -10.7], "optB88-vdW": [-20.7, -13.1, -8.0], "spread": [11.6, 9.4, 7.8]}}}, "fastest_reaction_by_r²SCAN+rVV10_at_250_C": {"equation": "Ru(tmm)(CO)₃ → C₇H₅O₃Ru* + H*, by C–H scission", "doubts": ["Its top is the highest structure on the lowest way through all that DFT's search calculated, and may be no true saddle.", "Some of these results are doubtful; see the notes after them."], "sort": "scission of one of its C–H bonds", "lengths_at_its_top_Å": {"C–H, parting": 1.57}, "bader_charge_of_the_gas's_atoms_at_its_end_e": -1.74, "barrier_eV": {"r²SCAN+rVV10": 0.26, "rev-vdW-DF2": 0.26, "optB88-vdW": 0.31, "spread": "0.05 eV (19%)"}, "top_eV": {"r²SCAN+rVV10": -3.91, "rev-vdW-DF2": -3.27, "optB88-vdW": -2.89, "spread": "1.02 eV (26%)"}, "reaction_energy_eV": {"r²SCAN+rVV10": -4.55, "rev-vdW-DF2": -3.88, "optB88-vdW": -3.49, "spread": "1.06 eV (23%)"}, "vibrations": "calculated", "log10_prefactor_per_second_at_250_C": 13.1, "notes_on_the_results": {"doubts": ["An approximate top stands in for its transition state, so its rate is rough."]}}, "log10_rate_of_the_fastest_reaction_per_site_per_second": {"r²SCAN+rVV10": [4.2, 4.2, 4.1], "rev-vdW-DF2": [4.2, 4.2, 4.1], "optB88-vdW": [4.2, 4.2, 4.1], "spread": [0.0, 0.0, 0.0]}, "other_reactions": [{"equation": "Ru(tmm)(CO)₃ → Ru(tmm)(CO)₂* + CO*", "doubts": ["Some of these results are doubtful; see the notes after them."], "r²SCAN+rVV10": {"reaction_energy_eV": -4.26}, "notes_on_the_results": {"doubts": ["At 250 °C its product mostly falls back.", "Its top has no imaginary vibration among the atoms that were moved, so it's very flat, or needs more of the face to move.", "Its reaction energy is that of a lower form of the product, to which no way was calculated."]}}], "notes_on_the_results": {"doubts": ["The bound molecule has a bond far longer than in the gas (Ru–C, by 61%), so it's only loosely called whole. Its binding, and the barriers that count from it, are those of a molecule that has already opened or partly come apart."]}}, "TiO₂": {"cell": "1.46 nm², 117 atoms before the gas, 1×1 k-points and 540 eV", "whole_molecule": {"held_by": "1 hydrogen bond between its O and the face's H", "shortest_distances_Å": {"its O to the face's H": 2.29}, "bader_charge_of_the_bound_molecule_e": 0.0, "binding_energy_eV": {"r²SCAN+rVV10": -0.84, "rev-vdW-DF2": -0.67, "optB88-vdW": -0.98, "HSE06-D3(BJ)": -1.03, "ωB97M-V": -0.87, "spread": "0.36 eV (43%)"}, "vibrations": "calculated", "desorption": {"log10_prefactor_per_second_at_250_C": 17.2, "log10_rate_constant_per_second": {"r²SCAN+rVV10": [8.5, 10.2, 11.3], "rev-vdW-DF2": [10.5, 11.8, 12.6], "optB88-vdW": [6.8, 8.8, 10.1], "HSE06-D3(BJ)": [6.3, 8.4, 9.8], "ωB97M-V": [8.1, 9.9, 11.0], "spread": [4.2, 3.4, 2.8]}}}, "fastest_reaction_by_r²SCAN+rVV10_at_250_C": {"equation": "O–H* + Ru(tmm)(CO)₃ → O–Ru(CO)₃(tmm·H)*", "doubts": ["Some of these results are doubtful; see the notes after them."], "sort": "addition of the face's O–H to its tmm ligand and its Ru", "lengths_at_its_top_Å": {"O–H, parting": 0.98, "H–C, forming": 2.0, "Ru–O, forming": 2.68}, "bader_charge_of_the_gas's_atoms_at_its_end_e": 0.75, "barrier_eV": {"r²SCAN+rVV10": 1.13, "rev-vdW-DF2": 1.03, "optB88-vdW": 1.08, "HSE06-D3(BJ)": 1.25, "spread": "0.22 eV (19%)"}, "top_eV": {"r²SCAN+rVV10": 0.29, "rev-vdW-DF2": 0.35, "optB88-vdW": 0.1, "HSE06-D3(BJ)": 0.22, "spread": "0.25 eV (86%)"}, "reaction_energy_eV": {"r²SCAN+rVV10": -1.5, "rev-vdW-DF2": -1.31, "optB88-vdW": -1.67, "HSE06-D3(BJ)": -1.63, "spread": "0.36 eV (24%)"}, "vibrations": "calculated", "log10_prefactor_per_second_at_250_C": 12.4, "notes_on_the_results": {"doubts": ["Its reaction energy is that of a lower form of the product, to which no way was calculated."]}}, "log10_rate_of_the_fastest_reaction_per_site_per_second": {"r²SCAN+rVV10": [-4.9, -4.1, -3.7], "rev-vdW-DF2": [-5.7, -4.8, -4.7], "optB88-vdW": [-2.6, -2.3, -2.2], "HSE06-D3(BJ)": [-4.1, -3.5, -3.1], "spread": [3.1, 2.5, 2.5]}, "other_reactions": [{"equation": "Ru(tmm)(CO)₃ → Ru(tmm)(CO)₂* + CO", "doubts": ["Some of these results are doubtful; see the notes after them."], "r²SCAN+rVV10": {"reaction_energy_with_the_by_product_in_the_gas_eV": 0.86, "the_same_with_the_product_settled_to_a_lower_form_which_the_rates_do_not_use_eV": 0.73}, "notes_on_the_results": {"doubts": ["Another proposed path, which might be lower, came to nothing in DFT."]}}]}}, "inhibitor_on_the_clean_surfaces": {"Ru(0001)": {"cell": "1.01 nm², 64 atoms before the gas, 3×3 k-points and 510 eV", "whole_molecule": {"held_by": "3 bonds between its C and the face's Ru and 1 bond between its N and the face's Ru", "shortest_distances_Å": {"its C to the face's Ru": 2.15, "its N to the face's Ru": 2.21}, "its_most_stretched_bond": "C–C, by 4%", "bader_charge_of_the_bound_molecule_e": -0.29, "binding_energy_eV": {"r²SCAN+rVV10": -3.48, "rev-vdW-DF2": -3.03, "optB88-vdW": -2.75, "spread": "0.73 eV (21%)"}, "vibrations": "calculated", "desorption": {"log10_prefactor_per_second_at_250_C": 19.0, "log10_rate_constant_per_second": {"r²SCAN+rVV10": [-22.2, -14.3, -8.9], "rev-vdW-DF2": [-16.8, -10.0, -5.3], "optB88-vdW": [-13.5, -7.2, -3.0], "spread": [8.7, 7.1, 5.9]}}}, "fastest_reaction_by_r²SCAN+rVV10_at_250_C": {"equation": "aniline → NHPh* + H*, by N–H scission", "doubts": ["Some of these results are doubtful; see the notes after them."], "sort": "scission of its N–H bond", "lengths_at_its_top_Å": {"N–H, parting": 1.45}, "bader_charge_of_the_gas's_atoms_at_its_end_e": -1.01, "barrier_eV": {"r²SCAN+rVV10": 0.95, "rev-vdW-DF2": 0.91, "optB88-vdW": 0.94, "spread": "0.04 eV (4%)"}, "top_eV": {"r²SCAN+rVV10": -2.53, "rev-vdW-DF2": -2.12, "optB88-vdW": -1.8, "spread": "0.73 eV (29%)"}, "reaction_energy_eV": {"r²SCAN+rVV10": -3.47, "rev-vdW-DF2": -3.03, "optB88-vdW": -2.73, "spread": "0.74 eV (21%)"}, "vibrations": "calculated and estimated", "log10_prefactor_per_second_at_250_C": 13.3, "notes_on_the_results": {"doubts": ["By r²SCAN+rVV10 at 250 °C its H could return within a second, so its rate holds only if that H is carried off.", "Its reaction energy is that of a lower form of the product, to which no way was calculated."]}}, "log10_rate_of_the_fastest_reaction_per_site_per_second": {"r²SCAN+rVV10": [4.1, 5.3, 5.3], "rev-vdW-DF2": [4.6, 5.3, 5.3], "optB88-vdW": [4.2, 5.3, 5.3], "spread": [0.5, 0.0, 0.0]}, "other_reactions": [{"equation": "aniline → C₆H₆N* + H*, by C–H scission", "r²SCAN+rVV10": {"reaction_energy_eV": -3.14}}]}, "TiO₂": {"cell": "1.46 nm², 117 atoms before the gas, 1×1 k-points and 540 eV", "whole_molecule": {"held_by": "1 bond between its N and the face's Ti", "shortest_distances_Å": {"its N to the face's Ti": 2.33}, "bader_charge_of_the_bound_molecule_e": 0.12, "binding_energy_eV": {"r²SCAN+rVV10": -1.3, "rev-vdW-DF2": -1.12, "optB88-vdW": -1.36, "HSE06-D3(BJ)": -1.45, "ωB97M-V": -1.37, "spread": "0.33 eV (25%)"}, "vibrations": "calculated", "desorption": {"log10_prefactor_per_second_at_250_C": 17.9, "log10_rate_constant_per_second": {"r²SCAN+rVV10": [3.9, 6.6, 8.4], "rev-vdW-DF2": [6.1, 8.4, 9.9], "optB88-vdW": [3.3, 6.1, 8.0], "HSE06-D3(BJ)": [2.2, 5.2, 7.2], "ωB97M-V": [3.1, 5.9, 7.8], "spread": [3.9, 3.2, 2.7]}}}, "fastest_reaction_by_r²SCAN+rVV10_at_250_C": {"equation": "OH* + aniline → NHPh* + H₂O", "sort": "condensation of its N–H with the face's O–H group", "lengths_at_its_top_Å": {"N–H, parting": 1.33, "H–O, forming": 1.2, "Ti–N, forming": 2.13}, "barrier_eV": {"r²SCAN+rVV10": 1.1, "rev-vdW-DF2": 1.05, "optB88-vdW": 1.11, "HSE06-D3(BJ)": 1.08, "ωB97M-V": 1.28, "spread": "0.23 eV (21%)"}, "top_eV": {"r²SCAN+rVV10": -0.2, "rev-vdW-DF2": -0.07, "optB88-vdW": -0.25, "HSE06-D3(BJ)": -0.37, "ωB97M-V": -0.09, "spread": "0.30 eV (150%)"}, "reaction_energy_with_the_by_product_in_the_gas_eV": {"r²SCAN+rVV10": 0.05, "rev-vdW-DF2": 0.08, "optB88-vdW": -0.09, "HSE06-D3(BJ)": -0.19, "ωB97M-V": 0.05, "spread": "0.27 eV"}, "desorption_barrier_of_the_by_product_eV": {"r²SCAN+rVV10": 0.86, "rev-vdW-DF2": 0.71, "optB88-vdW": 0.77, "HSE06-D3(BJ)": 0.79, "ωB97M-V": 0.84, "spread": "0.15 eV (17%)"}, "vibrations": "calculated", "log10_prefactor_per_second_at_250_C": 12.6}, "log10_rate_of_the_fastest_reaction_per_site_per_second": {"r²SCAN+rVV10": [0.8], "rev-vdW-DF2": [0.8, 0.7, 0.6], "optB88-vdW": [0.8, 2.3, 2.0], "HSE06-D3(BJ)": [1.2, 3.2, 3.0], "ωB97M-V": [-1.1, 0.8, 0.8]}, "other_reactions": [{"equation": "aniline → aniline*, which only swaps a proton with the face", "doubts": ["Some of these results are doubtful; see the notes after them."], "r²SCAN+rVV10": {"reaction_energy_eV": -1.22}, "notes_on_the_results": {"doubts": ["At 250 °C its product mostly falls back.", "Its saddle is very loose, or another motion's.", "Bonds other than its own changed too, and the energies include that.", "Its product is the whole molecule again, so its energy is no scission's, and its rate is only that of the swap."]}}]}}, "inhibitor_layers": {"Ru(0001)": {"form": "a layer of C₆H₆N from aniline, held by N–Ru and C–Ru bonds (aniline → C₆H₆N* + ½ H₂)", "molecules_in_the_cell": 3, "height_Å": 2.6, "bonds_to_the_face": {"N–Ru": {"for_each_molecule": 1.0, "mean_Å": 2.14}, "C–Ru": {"for_each_molecule": 4.7, "mean_Å": 2.28}}, "share_of_the_face_hidden_from_above": 0.74, "widest_opening_from_above_Å": 3.6, "widest_opening_with_one_missing_Å": 6.8, "energy_of_adding_the_first_eV": {"r²SCAN+rVV10": -2.85, "rev-vdW-DF2": -2.47, "optB88-vdW": -2.26, "spread": "0.59 eV (21%)"}, "loss_by_H₂": {"equation": "C₆H₆N* + H₂ → aniline + H*", "doubts": ["Some of these results are doubtful; see the notes after them."], "top_eV": {"rev-vdW-DF2": -0.07, "optB88-vdW": 0.04}, "note": "In r²SCAN+rVV10 its top is crossed far faster than this, and the rate is set by the escape of what leaves.", "reaction_energy_with_the_by_product_adsorbed_eV": {"rev-vdW-DF2": -0.86, "optB88-vdW": -0.77}, "reaction_energy_with_the_by_product_in_the_gas_eV": {"r²SCAN+rVV10": 1.84, "rev-vdW-DF2": 1.58, "optB88-vdW": 1.45, "spread": "0.39 eV (21%)"}, "vibrations": "calculated", "log10_rate_per_molecule_per_second": {"r²SCAN+rVV10": [-14.5, -9.3, -6.3], "rev-vdW-DF2": [-10.7, -6.8, -4.2], "optB88-vdW": [-9.2, -5.6, -3.2], "spread": [5.3, 3.7, 3.1]}, "notes_on_the_results": {"doubts": ["The layer is crowded, in that its weakest molecule gains 0.5 eV less than a lone one in r²SCAN+rVV10. Any one molecule's loss can relieve that, so a fast loss may only thin the layer."]}}}, "TiO₂": {"form": "a layer of C₆H₆N from aniline, held by N–Ti bonds, in place of some of the face's OH (aniline + OH* → C₆H₆N* + H₂O)", "molecules_in_the_cell": 4, "molecules_per_nm2": 2.7, "height_Å": 3.8, "bonds_to_the_face": {"N–Ti": {"for_each_molecule": 1.2, "mean_Å": 2.01}}, "hydrogen_bonds": {"its N–H to the face's O": {"for_each_molecule": 0.2}}, "share_of_the_face_hidden_from_above": 0.73, "widest_opening_from_above_Å": 3.9, "widest_opening_with_one_missing_Å": 6.5, "face's_protons_left_in_the_cell": {"O–H": 2}, "energy_of_adding_the_first_eV": {"r²SCAN+rVV10": 0.05, "rev-vdW-DF2": 0.08, "optB88-vdW": -0.09, "HSE06-D3(BJ)": -0.2, "spread": "0.28 eV"}, "loss_by_heat": {"equation": "C₆H₆N* + H* → aniline", "doubts": ["The step C₆H₆N* + H* → aniline uses up a cell's 2 remaining acidic H, so by itself it can take at most 2 of its 4 molecules, and only thins the layer.", "Some of these results are doubtful; see the notes after them."], "top_eV": {"r²SCAN+rVV10": 0.55, "rev-vdW-DF2": 0.5, "optB88-vdW": 0.49, "HSE06-D3(BJ)": 0.6, "spread": "0.11 eV (20%)"}, "note": "In r²SCAN+rVV10 its top is crossed far faster than this, and the rate is set by the escape of what leaves.", "reaction_energy_with_the_by_product_adsorbed_eV": {"r²SCAN+rVV10": -0.29, "rev-vdW-DF2": -0.25, "optB88-vdW": -0.29, "HSE06-D3(BJ)": -0.29, "spread": "0.04 eV (14%)"}, "reaction_energy_with_the_by_product_in_the_gas_eV": {"r²SCAN+rVV10": 1.14, "rev-vdW-DF2": 0.97, "optB88-vdW": 1.19, "HSE06-D3(BJ)": 1.33, "spread": "0.36 eV (32%)"}, "vibrations": "calculated", "log10_rate_per_molecule_per_second": {"r²SCAN+rVV10": [2.7, 5.7, 7.6], "rev-vdW-DF2": [5.3, 7.7, 9.1], "optB88-vdW": [2.2, 5.2, 7.3], "HSE06-D3(BJ)": [0.4, 3.8, 6.1], "spread": [4.9, 3.9, 3.0]}, "notes_on_the_results": {"doubts": ["The layer is crowded, in that its weakest molecule gains 0.3 eV less than a lone one in r²SCAN+rVV10. Any one molecule's loss can relieve that, so a fast loss may only thin the layer."]}}, "loss_by_H₂": {"equation": "C₆H₆N* + H₂ → aniline + H*", "doubts": ["Some of these results are doubtful; see the notes after them."], "top_eV": {"r²SCAN+rVV10": 0.98, "rev-vdW-DF2": 1.03, "optB88-vdW": 1.01, "HSE06-D3(BJ)": 0.98, "spread": "0.05 eV (5%)"}, "reaction_energy_with_the_by_product_in_the_gas_eV": {"r²SCAN+rVV10": 1.46, "rev-vdW-DF2": 1.38, "optB88-vdW": 1.61, "HSE06-D3(BJ)": 1.47, "spread": "0.23 eV (16%)"}, "vibrations": "calculated", "log10_rate_per_molecule_per_second": {"r²SCAN+rVV10": [-9.9, -6.8, -5.1], "rev-vdW-DF2": [-9.6, -7.1, -5.4], "optB88-vdW": [-11.6, -7.9, -5.6], "HSE06-D3(BJ)": [-10.0, -6.8, -5.1], "spread": [2.0, 1.1, 0.5]}, "notes_on_the_results": {"doubts": ["The layer is crowded, in that its weakest molecule gains 0.3 eV less than a lone one in r²SCAN+rVV10. Any one molecule's loss can relieve that, so a fast loss may only thin the layer."]}}, "notes_on_the_results": {"doubts": ["At 200 °C, with the inhibitor at 100 Pa and what it gives off at 0.1 Pa, this layer's free energy is about 0.9 eV a cell above that of a layer of 1 molecule, by r²SCAN+rVV10 and a lone molecule's thermal terms. So it would fill only with more of the inhibitor, or less of that gas."]}}}, "precursor_on_a_full_layer": {"Ru(0001)": {"cell": "1.57 nm², with 139 atoms in the slab and its layer, 2×2 k-points and a cutoff of 540 eV", "not_searched": ["No further reaction was searched, since in the learned potential the precursor reacts freely with the face itself."], "whole_molecule": {"held_by": "bonding of its C to the face's Ru, bonding of its Ru to the face's Ru, bonding of its O to the face's Ru and hydrogen bonding of its O to an inhibitor's H", "shortest_distances_Å": {"its C to the face's Ru": 1.94}, "height_of_its_Ru_above_the_undisturbed_layer's_highest_heavy_atom_Å": 0.1, "bader_charge_of_the_bound_molecule_e": -1.5, "binding_energy_eV": {"r²SCAN+rVV10": -3.82, "rev-vdW-DF2": -3.33, "optB88-vdW": -3.19, "spread": "0.63 eV (16%)"}, "vibrations": "estimated", "desorption": {"log10_prefactor_per_second_at_250_C": 20.4, "log10_rate_constant_per_second": {"r²SCAN+rVV10": [-24.7, -16.1, -10.2], "rev-vdW-DF2": [-18.9, -11.3, -6.3], "optB88-vdW": [-17.1, -9.9, -5.1], "spread": [7.6, 6.2, 5.1]}}}, "fastest_reaction_by_r²SCAN+rVV10_at_250_C": {"equation": "Ru(tmm)(CO)₃ → Ru(tmm)(CO)₂* + CO*", "doubts": ["Some of these results are doubtful; see the notes after them."], "sort": "scission of its Ru–CO bond", "lengths_at_its_top_Å": {"Ru–C, parting": 2.75}, "barrier_eV": {"r²SCAN+rVV10": 0.11, "rev-vdW-DF2": 0.12, "optB88-vdW": 0.13, "spread": "0.02 eV (18%)"}, "top_eV": {"r²SCAN+rVV10": -3.72, "rev-vdW-DF2": -3.21, "optB88-vdW": -3.06, "spread": "0.66 eV (18%)"}, "vibrations": "estimated", "log10_prefactor_per_second_at_250_C": 12.9, "notes_on_the_results": {"doubts": ["By r²SCAN+rVV10 at 250 °C its product mostly falls back, so its rate rests on the assumed further step, and would be higher if that is quicker."]}}, "log10_rate_of_the_fastest_reaction_per_site_per_second": {"r²SCAN+rVV10": [2.9, 2.4, 2.0], "rev-vdW-DF2": [2.9, 2.4, 2.1], "optB88-vdW": [2.3]}}, "TiO₂": {"note": "These take the layer as given, though r²SCAN+rVV10 doesn't show it to stay at 150 or 250 or 350 °C.", "cell": "1.46 nm², with 161 atoms in the slab and its layer, 1×1 k-points and a cutoff of 540 eV", "whole_molecule": {"held_by": "no bond or hydrogen bond, going by distances", "shortest_distances_Å": {"its H to the face's Ti": 2.84}, "height_of_its_Ru_above_the_undisturbed_layer's_highest_heavy_atom_Å": -0.3, "bader_charge_of_the_bound_molecule_e": -0.03, "binding_energy_eV": {"r²SCAN+rVV10": -0.92, "rev-vdW-DF2": -0.8, "optB88-vdW": -1.09, "HSE06-D3(BJ)": -0.97, "spread": "0.29 eV (32%)"}, "vibrations": "estimated", "desorption": {"log10_prefactor_per_second_at_250_C": 17.6, "log10_rate_constant_per_second": {"r²SCAN+rVV10": [7.9, 9.8, 11.0], "rev-vdW-DF2": [9.4, 11.0, 12.0], "optB88-vdW": [5.9, 8.2, 9.7], "HSE06-D3(BJ)": [7.3, 9.3, 10.6], "spread": [3.5, 2.8, 2.3]}}}, "fastest_reaction_by_r²SCAN+rVV10_at_250_C": {"equation": "O–H* + Ru(tmm)(CO)₃ → O–Ru(CO)₃(tmm·H)*", "doubts": ["Some of these results are doubtful; see the notes after them."], "sort": "addition of the face's O–H to its tmm ligand and its Ru", "lengths_at_its_top_Å": {"O–H, parting": 1.11, "Ru–O, forming": 2.19}, "barrier_eV": {"r²SCAN+rVV10": 1.65, "rev-vdW-DF2": 1.68, "optB88-vdW": 1.54, "HSE06-D3(BJ)": 1.74, "spread": "0.20 eV (12%)"}, "top_eV": {"r²SCAN+rVV10": 0.73, "rev-vdW-DF2": 0.89, "optB88-vdW": 0.45, "HSE06-D3(BJ)": 0.77, "spread": "0.44 eV (60%)"}, "vibrations": "calculated and estimated", "log10_prefactor_per_second_at_250_C": 12.5, "notes_on_the_results": {"doubts": ["Its saddle wasn't followed down to the reactants and the products.", "Other bonds changed too, or an inhibitor was pushed up, and the energies include that."]}}, "log10_rate_of_the_fastest_reaction_per_site_per_second": {"r²SCAN+rVV10": [-9.2, -7.7, -6.7], "rev-vdW-DF2": [-11.1, -9.2, -7.9], "optB88-vdW": [-5.9, -5.0, -4.4], "HSE06-D3(BJ)": [-9.8, -8.1, -7.0], "spread": [5.2, 4.2, 3.5]}, "other_reactions": [{"equation": "[C₆H₆N]* + Ru(tmm)(CO)₃ → [C₆H₆N]Ru(tmm)(CO)₂* + CO, where the inhibitor's group is in square brackets", "doubts": ["Some of these results are doubtful; see the notes after them."], "r²SCAN+rVV10": {"reaction_energy_with_the_by_product_in_the_gas_eV": 0.28}, "notes_on_the_results": {"doubts": ["Its saddle wasn't followed down to the reactants and the products."]}}]}}, "precursor_on_a_layer_with_one_molecule_missing": {"Ru(0001)": {"cell": "1.57 nm², with 126 atoms in the slab and its layer, 2×2 k-points and a cutoff of 540 eV", "not_searched": ["No further reaction was searched, since in the learned potential the precursor reacts freely with the face itself."], "whole_molecule": {"held_by": "bonding of its C to the face's Ru, bonding of its Ru to the face's Ru and bonding of its O to the face's Ru", "shortest_distances_Å": {"its C to the face's Ru": 1.94}, "height_of_its_Ru_above_the_undisturbed_layer's_highest_heavy_atom_Å": 0.1, "bader_charge_of_the_bound_molecule_e": -1.24, "binding_energy_eV": {"r²SCAN+rVV10": -4.12, "rev-vdW-DF2": -3.48, "optB88-vdW": -3.31, "spread": "0.81 eV (20%)"}, "vibrations": "estimated", "desorption": {"log10_prefactor_per_second_at_250_C": 18.9, "log10_rate_constant_per_second": {"r²SCAN+rVV10": [-30.0, -20.6, -14.3], "rev-vdW-DF2": [-22.3, -14.4, -9.1], "optB88-vdW": [-20.3, -12.8, -7.7], "spread": [9.7, 7.8, 6.6]}}}, "fastest_reaction_by_r²SCAN+rVV10_at_250_C": {"equation": "Ru(tmm)(CO)₃ → Ru(tmm)(CO)₂* + CO*", "doubts": ["Some of these results are doubtful; see the notes after them."], "sort": "scission of its Ru–CO bond", "lengths_at_its_top_Å": {"Ru–C, parting": 2.36}, "barrier_eV": {"r²SCAN+rVV10": 0.18, "rev-vdW-DF2": 0.15, "optB88-vdW": 0.12, "spread": "0.06 eV (33%)"}, "top_eV": {"r²SCAN+rVV10": -3.94, "rev-vdW-DF2": -3.33, "optB88-vdW": -3.19, "spread": "0.75 eV (19%)"}, "vibrations": "estimated", "log10_prefactor_per_second_at_250_C": 12.9, "notes_on_the_results": {"doubts": ["By r²SCAN+rVV10 at 250 °C its product mostly falls back, so its rate rests on the assumed further step, and would be higher if that is quicker, as when its parts move apart on the metal or one of them desorbs."]}}, "log10_rate_of_the_fastest_reaction_per_site_per_second": {"r²SCAN+rVV10": [0.5, 0.4, 0.4], "rev-vdW-DF2": [1.3, 1.1, 1.0], "optB88-vdW": [1.1, 0.9, 0.8], "spread": [0.8, 0.7, 0.6]}}, "TiO₂": {"note": "These take the layer as given, though r²SCAN+rVV10 doesn't show it to stay at 150 or 250 or 350 °C.", "cell": "1.46 nm², with 150 atoms in the slab and its layer, 1×1 k-points and a cutoff of 540 eV", "whole_molecule": {"held_by": "hydrogen bonding of its O to an inhibitor's H", "shortest_distances_Å": {"its O to an inhibitor's H": 2.25}, "height_of_its_Ru_above_the_undisturbed_layer's_highest_heavy_atom_Å": 0.0, "bader_charge_of_the_bound_molecule_e": -0.02, "binding_energy_eV": {"r²SCAN+rVV10": -0.77, "rev-vdW-DF2": -0.64, "optB88-vdW": -0.91, "HSE06-D3(BJ)": -0.85, "spread": "0.27 eV (35%)"}, "vibrations": "estimated", "desorption": {"log10_prefactor_per_second_at_250_C": 17.6, "log10_rate_constant_per_second": {"r²SCAN+rVV10": [9.7, 11.2, 12.2], "rev-vdW-DF2": [11.2, 12.5, "at once"], "optB88-vdW": [8.0, 9.9, 11.1], "HSE06-D3(BJ)": [8.8, 10.5, 11.6], "spread": [3.2, 2.6, null]}}}, "fastest_reaction_by_r²SCAN+rVV10_at_250_C": {"equation": "O–H* + Ru(tmm)(CO)₃ → O–Ru(CO)₃(tmm·H)*", "doubts": ["Some of these results are doubtful; see the notes after them."], "sort": "addition of the face's O–H to its tmm ligand and its Ru", "lengths_at_its_top_Å": {"O–H, parting": 1.48, "H–C, forming": 1.31, "Ru–O, forming": 3.27}, "barrier_eV": {"r²SCAN+rVV10": 1.12, "rev-vdW-DF2": 1.11, "optB88-vdW": 1.06, "HSE06-D3(BJ)": 1.07, "spread": "0.06 eV (5%)"}, "top_eV": {"r²SCAN+rVV10": 0.35, "rev-vdW-DF2": 0.47, "optB88-vdW": 0.15, "HSE06-D3(BJ)": 0.22, "spread": "0.32 eV (91%)"}, "vibrations": "calculated and estimated", "log10_prefactor_per_second_at_250_C": 12.8, "notes_on_the_results": {"doubts": ["By r²SCAN+rVV10 at 250 °C its product mostly falls back, so its rate rests on the assumed further step, and would be higher if that is quicker.", "Its saddle wasn't followed down to the reactants and the products."]}}, "log10_rate_of_the_fastest_reaction_per_site_per_second": {"r²SCAN+rVV10": [-4.7, -5.9, -7.2], "rev-vdW-DF2": [-6.3, -7.5, -8.5], "optB88-vdW": [-2.3, -3.6, -5.2], "HSE06-D3(BJ)": [-3.7, -5.5, -6.8], "spread": [4.0, 3.9, 3.3]}, "other_reactions": [{"equation": "Ru(tmm)(CO)₃ → Ru(tmm)(CO)₂* + CO", "doubts": ["Some of these results are doubtful; see the notes after them."], "r²SCAN+rVV10": {"reaction_energy_with_the_by_product_in_the_gas_eV": 0.46}, "notes_on_the_results": {"doubts": ["Its saddle wasn't followed down to the reactants and the products."]}}]}}, "comparison": {"about": "These are calculated steps on ideal slabs, and no forecast of whether or where a film grows, even where the methods agree. A rule that we built on such steps called 22 of 50 published cases of selective deposition rightly (44%), where always saying “no selectivity” gets 25. What follows comes from the same states as the rates above. The precursor's uptake is how often an empty site gains it for at least a second. Where the bound molecule stays that long, every collision is assumed to count, less any that a calculated saddle before that state turns back. Otherwise it's the collisions times the chance of its likeliest reaction that leaves its central atom there. It has a range where a product can fall back or carry that atom off, or where the whole molecule, if it ignored its neighbours, would fill most sites but leaves within a second, as the further step that uses that state up takes a second or no time. Where r²SCAN+rVV10 has a by-product leave within that second, its calculated exit is the further step, and gives no range. By our own criterion the inhibitor stays where a lone molecule takes the layer's form within 100 s at 100 Pa, and then can't return to the gas within a second. A form that loses an H to a metal, or an acidic one to a bare metallic nitride's N or a metal's adsorbed O (whose hop to the metal is assumed), stays instead unless it's over 0.2 eV uphill in free energy, with that H adsorbed or gone as H₂ at 0.1 Pa, and always where we lack the H's energy. The layer is then taken to be complete, unless heat removes one of its molecules, or takes one over the top of a scission on a metal (other than a β hydrogen's), within a second, which may only thin it, and the precursor then has no rate. Nor has it where a form that wouldn't last crosses such a top, or loses one of two fragments other than H, sooner than it returns to the gas. Otherwise, where no form stays the surface is taken to be clean, though a few molecules may still break there, and where only another form does, whose layer wasn't calculated, the precursor has no rate. A layer is full by our own cut-off on what a further molecule gains, and a missing molecule's site is as it was before the inhibitor came. Further bonds, cross-links and reactions of a molecule's leftover ligands are left out, and only a few sorts of loss were searched. A form that has given off a by-product is assumed not to return, though on a hydroxylated oxide it might, by taking a neighbouring OH's proton.", "the_inhibitor's_fate": {"Ru(0001)": {"note": "These leave out its decomposition, which has no calculated rate.", "r²SCAN+rVV10": ["stays unless it decomposes", "stays unless it decomposes", "stays unless it decomposes"], "rev-vdW-DF2": ["stays unless it decomposes", "stays unless it decomposes", "stays unless it decomposes"], "optB88-vdW": ["stays unless it decomposes", "stays unless it decomposes", "stays unless it decomposes"]}, "TiO₂": {"r²SCAN+rVV10": ["is thinned by heat", "is thinned by heat", "is thinned by heat"], "rev-vdW-DF2": ["is thinned by heat", "is thinned by heat", "is thinned by heat"], "optB88-vdW": ["is thinned by heat", "is thinned by heat", "is thinned by heat"], "HSE06-D3(BJ)": ["is thinned by heat", "is thinned by heat", "is thinned by heat"], "ωB97M-V": ["is thinned by heat", "is thinned by heat", "is thinned by heat"]}}, "log10_of_the_precursor's_uptake_on_Ru(0001)_over_that_on_TiO₂": {"without the inhibitor": {"r²SCAN+rVV10": [9.1, 8.3, 7.8], "rev-vdW-DF2": [9.9, 8.9, 8.8], "optB88-vdW": [6.9, 6.5, 6.3], "spread": [3.0, 2.4, 2.5]}}, "at_250_C": {"the inhibitor": "By r²SCAN+rVV10, on Ru(0001) the inhibitor stays unless it decomposes, and on TiO₂ it is thinned by heat. On Ru(0001) one more molecule would still lower the free energy, by about 0.2 eV, so a real layer may be denser, and may block better. On Ru(0001) no rate is given for the layer's loss by heat. On TiO₂ heat removes a better-held molecule of the layer in about 10^-6 s (C₆H₆N* + H* → aniline, +1.1 eV), but that uses up the acidic H, and so only thins it. What that leaves can differ from the calculated gap. The film's own surface is like Ru(0001), so in this model further doses of the inhibitor would fare on the film as they do there.", "without the inhibitor": "By r²SCAN+rVV10, on Ru(0001) the precursor binds by 4.2 eV and stays, and is assumed to be taken up at every collision, which is an upper limit, as any barrier on its way in is left out. On Ru(0001) its bound state already has a bond far longer than in the gas, and so is partly reacted. On TiO₂ the precursor is taken up by reacting (O–H* + Ru(tmm)(CO)₃ → O–Ru(CO)₃(tmm·H)*), at about 10^-4 s⁻¹. Its calculated uptake is at least tenfold faster on Ru(0001) by all 3 methods."}}}